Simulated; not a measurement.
{"formula": "Mg2GeSe4", "space_group": "I-42m", "property": "band gap under pressure", "method": {"name": "r²SCAN+rVV10, from cells of slightly less and more volume with the shape and atoms relaxed, at 0 K", "program": "dft", "known_error": "In our tests of r²SCAN on nine mostly stiff crystals without moments, the gap's dE/d ln V was on average 1.0 eV from the measured one and its dE/dP 7 meV per GPa, though a soft crystal's error per GPa can be many times that."}, "notes": ["The remaining notes are on the crystal's structure and ground state.", "The gap in r²SCAN+rVV10 is typically 20 to 30% too narrow, by our tests."], "caution": "Some of these results are doubtful; see the notes after them.", "values": {"gap_slope_with_pressure_meV_per_GPa": -24.1, "gap_slope_with_log_volume_eV": 0.77, "least_direct_gap_slope_with_log_volume_eV": null, "hydrostatic_bulk_modulus_GPa": 32.0}, "structure": {"cell": {"a": 6.124, "c": 10.111}, "sites": [["Mg", "4d", 0, 0.5, 0.25], ["Ge", "2a", 0, 0, 0], ["Se", "8i", 0.2382, 0.2382, 0.113]], "relaxed_in": "r²SCAN+rVV10", "starting_structure": "a calculated one from the Alexandria database"}, "ground_state": {"method": "r²SCAN+rVV10", "program": "dft", "energy_above_hull_meV_per_atom": 58, "band_gap_eV": 2.39, "magnetic_order": "none"}, "notes_on_the_results": {"notes": ["With 2% less and more volume (steps of 0.02 in ln V), and the shape and atoms relaxed, the pressure changes by +0.67 and −0.61 GPa, which is a bulk modulus of 32.0 GPa. Each 1% of volume changes a by 0.29% and c by 0.41%.", "The r²SCAN+rVV10 gap changes by −16 meV when squeezed and by +15 meV when stretched, so dE/d ln V is 0.77 eV and dE/dP is −24.1 meV per GPa.", "The least direct gap changes by −15 meV when squeezed and by 0 meV when stretched. Those make no single slope. The squeezed side alone gives a dE/d ln V of 0.77 eV and the stretched side −0.02, and neither counts as a result.", "A slope of under 1 eV in the volume is within the method's error, so even its sign is unsure.", "The remaining notes are on the crystal's structure and ground state.", "The crystal lies 58 meV per atom above another structure of this formula, one from the Materials Project in space group Pnma."]}, "run_times": {"this_property": ["r²SCAN+rVV10 relaxation in a fixed cell, 7 runs (7 atoms, 200 k-points): from 8 s (1 step) to 18 s (4 steps) on 16 vCPUs (Intel Xeon), summing to 88 s.", "r²SCAN+rVV10 single point with band energies, 3 runs (7 atoms, 75 k-points, bands at 38 k-points): 9 s each on 4 vCPUs (AMD EPYC), summing to 27 s.", "Together these used 25 vCPU-minutes."]}}